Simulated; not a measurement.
{"material": "amorphous SiO₂/largely crystalline HfO₂ with an oxide layer of 75% Sm and 25% Ta", "family": "dipole layers between amorphous silica and largely crystalline hafnia", "design": {"dopant": "Sm", "codopant": "Ta", "share": 25}, "added_cations_1e14_per_cm2": {"Sm": 5.44, "Ta": 1.81}, "method": "Learned potentials made this structure. NEP89 quenched the two films, and PET-MAD relaxed them, and then, with every mass set to 25 u, melted the middle of the stack at 5000 K, held it at 3200 K for 4.5 ps, cooled it to 1400 K in 9 ps and then to 100 K, and relaxed it. r²SCAN in our DFT code at 500 eV (PAW, Γ point, dipole correction) then relaxed it for up to 12 steps, towards 0.12 eV/Å. Atoms tagged 0 stayed where the potentials put them, and those tagged 2 moved as one body. The undoped stacks' and crystalline oxides' values were calculated beforehand in our DFT code, with the same PAW files. A threshold shift is the vacuum step of a blank, which is the same stack with a layer of HfO₂, less this stack's. The learned potential is poor for open 4f shells, so it melted Y in place of Sm, and only the DFT relaxation tells the two apart. There Sm is trivalent, with its 4f electrons held in the core, so their levels are left out of the gap.", "check_against_measurements": "This method missed its check: for six elements, differences between mean shifts were 0.32 V off, where 0.25 was allowed and predicting no change gives 0.44. That supports a large change's direction, and not its size. The other quantities are unchecked. No measured shift was compared for Sm.", "limits": "There is no silicon channel, gate metal or fixed charge, and the layer was put at the interface by hand. The potentials have no explicit long-range electrostatics. PET-MAD's energies favour large dipoles more than r²SCAN's do, so it probably exaggerates differences between layers. The slab's free faces can set its gap. The melt's height is fixed by an assumed volume for each oxide, which the added thickness mostly repeats.", "note": "This is one small glass. Its step scatters from glass to glass by 0.6 to 1.2 V, depending on the layer, so only the mean of many is a prediction. A state's shares are as our DFT code divides it among the atoms, and another division would give other shares.", "caution": "Some of these results are doubtful; see the notes after them.", "zero_of_the_shifts": "The blank only adds HfO₂ to HfO₂, which should shift nothing, yet its vacuum step lies 0.26 ± 0.05 V from that of the stack with no layer, for an unknown cause. So the zero of these shifts is unsure by about that much, and those from the blank were mostly more negative than the measured ones.", "threshold_shift_of_all_cells_V": {"mean": -0.351, "standard_error": 0.07, "cells": 128, "mean_from_the_stack_with_no_layer": -0.087}, "r2SCAN": {"vacuum_step_hafnia_less_silica_eV": -0.549, "slab_gap_eV": 4.305, "highest_filled_state_shares": {"O": 0.95, "Si": 0.0, "Hf": 0.03, "Sm": 0.01, "Ta": 0.0}, "lowest_empty_state_shares": {"O": 0.6, "Si": 0.21, "Hf": 0.08, "Sm": 0.06, "Ta": 0.04}, "threshold_shift_V": -0.944, "largest_force_left_eV_per_angstrom": 0.476, "dopants": {"Sm": {"effective_coordination_number": 5.23, "oxygen_bond_angstrom": 2.298, "share_of_its_oxygens_on_Si": 0.22, "share_of_its_oxygens_on_Hf": 0.74}, "Ta": {"effective_coordination_number": 4.6, "oxygen_bond_angstrom": 1.919, "share_of_its_oxygens_on_Si": 0.1, "share_of_its_oxygens_on_Hf": 0.6}}, "Si_O_Si_bridges": 42, "oxygens_on_one_Si": 12, "O_O_bonds": 0}, "HSE06_on_that_structure": {"vacuum_step_hafnia_less_silica_eV": -0.642, "slab_gap_eV": 5.298}, "structure_from_the_learned_potentials": {"cell_angstrom": [10.5, 10.5, 29.0], "elements": "O Si Si O O Si Si O O Si O O Si O O O O O Si O O O O O O O O O Si O O Si O O O Si Si O O O Si O O O Si O O Si O O Si Si Si O Si O O O O Si O O Si Si Si O Si Si O O O O Hf Hf O Hf Hf O O O Hf Hf O O O O O O O O O O Hf O O O Hf Hf Hf O O O O O O Hf O Hf O O O O O O O O O Hf Hf Hf O O O Hf O O O Hf O O Hf Hf Hf O O Hf O O Hf O O Hf O Hf Sm O O O O Sm Ta O O O Sm O O O O Sm Ta O Sm O O Sm", "tags": "1000101111101001001100001010101011101111000010000101110001101010001001101211121122121222121222211212211122211212112222212111111212112122221111221111111111111111111111", "positions_angstrom": [[10.205, 0.161, 9.696], [2.773, 7.508, 5.9], [5.548, 6.995, 6.704], [3.584, 1.217, 7.645], [0.404, 2.975, 12.508], [3.217, 6.475, 8.41], [9.809, 5.294, 10.47], [2.785, 9.488, 16.622], [3.552, 1.496, 10.231], [6.289, 9.556, 10.305], [7.524, 2.584, 9.131], [2.497, 7.604, 7.499], [1.457, 4.199, 12.284], [8.548, 8.969, 5.742], [0.393, 4.509, 6.478], [9.275, 9.44, 11.903], [6.854, 7.806, 7.216], [10.115, 5.268, 8.841], [4.079, 2.727, 11.148], [6.694, 7.992, 10.228], [9.142, 8.653, 8.312], [6.147, 5.694, 5.942], [2.276, 0.732, 5.512], [8.913, 0.657, 7.279], [9.023, 4.007, 11.083], [10.33, 0.14, 5.134], [1.748, 4.811, 13.75], [8.212, 4.478, 7.186], [9.107, 0.156, 10.913], [4.796, 1.503, 5.362], [8.853, 6.568, 10.838], [2.027, 4.667, 6.432], [3.038, 6.992, 9.923], [8.878, 1.524, 11.694], [5.148, 3.554, 10.269], [0.05, 9.358, 8.732], [6.358, 3.826, 9.271], [5.275, 10.155, 9.181], [2.83, 9.685, 9.366], [2.26, 8.686, 11.804], [6.69, 4.342, 6.643], [7.545, 0.778, 5.018], [4.416, 7.71, 5.747], [2.776, 3.269, 6.022], [3.815, 0.419, 9.064], [5.593, 3.934, 7.785], [2.401, 5.958, 5.464], [9.656, 5.201, 7.294], [9.346, 6.672, 6.683], [6.538, 6.185, 12.261], [8.824, 0.057, 5.747], [9.762, 0.282, 19.03], [2.295, 8.42, 10.244], [0.768, 8.261, 9.668], [1.202, 10.078, 5.84], [2.55, 5.073, 7.92], [4.798, 6.534, 8.064], [0.732, 5.326, 11.297], [6.939, 5.291, 9.699], [6.364, 1.635, 5.775], [8.489, 3.32, 13.71], [6.475, 1.238, 7.358], [9.264, 2.981, 12.343], [3.366, 1.736, 6.129], [7.773, 1.135, 8.341], [0.888, 9.844, 7.43], [7.19, 6.5, 10.836], [8.456, 7.984, 7.008], [6.737, 3.186, 5.53], [6.79, 5.626, 16.14], [7.699, 0.047, 9.76], [1.851, 8.677, 5.246], [4.564, 3.246, 19.773], [4.573, 2.132, 23.556], [2.831, 3.677, 11.583], [7.943, 3.26, 19.891], [1.052, 8.458, 19.876], [2.822, 0.983, 23.98], [4.579, 7.078, 17.842], [7.918, 4.219, 18.099], [2.819, 10.049, 22.453], [6.325, 10.048, 22.451], [10.024, 4.811, 16.004], [4.572, 3.385, 21.974], [2.226, 1.613, 16.546], [6.324, 8.675, 23.921], [9.822, 8.674, 23.932], [8.083, 8.637, 21.969], [5.882, 10.009, 11.769], [2.82, 6.236, 23.981], [9.966, 7.257, 19.838], [4.572, 0.66, 22.165], [9.82, 4.794, 22.457], [8.072, 5.913, 22.161], [6.323, 0.983, 23.979], [4.6, 4.473, 18.116], [8.069, 8.301, 19.742], [4.572, 7.382, 23.553], [3.97, 2.991, 16.269], [1.064, 8.636, 21.969], [8.074, 3.387, 21.972], [9.752, 9.84, 20.408], [6.247, 7.264, 19.819], [4.783, 9.798, 18.336], [1.071, 0.664, 22.164], [2.819, 4.796, 22.459], [4.571, 5.91, 22.166], [1.191, 3.176, 19.925], [6.316, 4.576, 20.228], [6.324, 3.424, 23.927], [2.906, 2.088, 19.939], [8.074, 0.663, 22.161], [1.314, 6.583, 17.149], [9.768, 4.235, 20.24], [1.071, 3.385, 21.977], [2.818, 8.676, 23.921], [6.322, 6.235, 23.98], [8.074, 2.13, 23.554], [6.322, 4.796, 22.456], [5.325, 0.554, 13.416], [4.573, 8.635, 21.969], [4.259, 6.918, 14.948], [2.777, 4.65, 16.249], [6.431, 0.646, 18.593], [7.02, 0.626, 14.262], [7.318, 1.408, 16.893], [1.216, 4.386, 18.413], [8.074, 7.382, 23.552], [2.685, 7.294, 19.527], [9.818, 3.422, 23.931], [4.52, 8.382, 16.155], [6.405, 5.847, 18.116], [1.069, 7.383, 23.553], [2.938, 4.631, 20.26], [9.819, 6.231, 23.981], [9.822, 10.044, 22.454], [9.822, 0.979, 23.982], [1.07, 5.911, 22.165], [4.571, 8.399, 19.743], [3.84, 1.639, 14.689], [4.644, 1.915, 17.93], [2.839, 5.649, 18.237], [2.822, 3.425, 23.932], [1.071, 2.129, 23.559], [0.514, 8.624, 12.951], [0.564, 9.751, 18.385], [8.507, 1.417, 19.31], [2.798, 9.71, 20.315], [0.418, 1.526, 19.108], [7.964, 10.129, 15.846], [2.552, 0.24, 15.216], [6.395, 8.868, 16.126], [8.076, 6.976, 18.178], [0.512, 7.133, 14.521], [9.84, 5.61, 18.207], [6.471, 9.77, 20.251], [6.197, 2.041, 19.995], [4.084, 9.71, 14.441], [1.011, 10.293, 14.29], [7.716, 3.467, 15.793], [1.09, 5.619, 15.42], [5.555, 3.574, 15.23], [5.693, 5.611, 14.221], [4.91, 2.186, 12.391], [8.449, 9.792, 18.247], [2.65, 0.487, 18.441]]}, "structure_after_r2SCAN": {"cell_angstrom": [10.5, 10.5, 29.0], "elements": "O Si Si O O Si Si O O Si O O Si O O O O O Si O O O O O O O O O Si O O Si O O O Si Si O O O Si O O O Si O O Si O O Si Si Si O Si O O O O Si O O Si Si Si O Si Si O O O O Hf Hf O Hf Hf O O O Hf Hf O O O O O O O O O O Hf O O O Hf Hf Hf O O O O O O Hf O Hf O O O O O O O O O Hf Hf Hf O O O Hf O O O Hf O O Hf Hf Hf O O Hf O O Hf O O Hf O Hf Sm O O O O Sm Ta O O O Sm O O O O Sm Ta O Sm O O Sm", "tags": "1000101111101001001100001010101011101111000010000101110001101010001001101211121122121222121222211212211122211212112222212111111212112122221111221111111111111111111111", "positions_angstrom": [[10.208, 0.126, 9.703], [2.773, 7.508, 5.9], [5.548, 6.995, 6.704], [3.584, 1.217, 7.645], [0.421, 2.988, 12.324], [3.217, 6.475, 8.41], [9.777, 5.283, 10.43], [2.736, 8.713, 15.924], [3.86, 1.414, 10.176], [6.268, 9.535, 10.23], [7.539, 2.584, 9.11], [2.497, 7.604, 7.499], [1.526, 4.128, 12.002], [8.548, 8.969, 5.742], [0.393, 4.509, 6.478], [9.036, 9.311, 11.797], [6.854, 7.806, 7.216], [10.115, 5.268, 8.841], [4.113, 2.774, 10.984], [6.699, 7.978, 10.247], [9.142, 8.653, 8.312], [6.147, 5.694, 5.942], [2.276, 0.732, 5.512], [8.913, 0.657, 7.279], [9.034, 3.955, 10.909], [10.33, 0.14, 5.134], [2.227, 4.638, 13.335], [8.212, 4.478, 7.186], [9.054, 0.072, 10.863], [4.796, 1.503, 5.362], [8.858, 6.559, 10.899], [2.027, 4.667, 6.432], [3.048, 6.994, 9.92], [8.928, 1.468, 11.563], [5.214, 3.673, 10.235], [0.05, 9.358, 8.732], [6.421, 3.857, 9.232], [5.301, 9.985, 8.999], [2.847, 9.705, 9.342], [2.284, 8.694, 11.793], [6.69, 4.342, 6.643], [7.545, 0.778, 5.018], [4.416, 7.71, 5.747], [2.776, 3.269, 6.022], [3.909, 0.358, 8.992], [5.593, 3.934, 7.785], [2.401, 5.958, 5.464], [9.656, 5.201, 7.294], [9.346, 6.672, 6.683], [6.449, 5.978, 12.114], [8.824, 0.057, 5.747], [9.85, -0.707, 18.482], [2.361, 8.45, 10.237], [0.791, 8.275, 9.701], [1.202, 10.078, 5.84], [2.55, 5.073, 7.92], [4.798, 6.534, 8.064], [0.691, 5.414, 11.276], [7.047, 5.331, 9.566], [6.364, 1.635, 5.775], [8.405, 3.244, 13.42], [6.475, 1.238, 7.358], [9.29, 2.933, 12.157], [3.366, 1.736, 6.129], [7.773, 1.135, 8.341], [0.888, 9.844, 7.43], [7.162, 6.464, 10.794], [8.456, 7.984, 7.008], [6.737, 3.186, 5.53], [6.469, 4.584, 15.693], [7.679, 0.028, 9.687], [1.851, 8.677, 5.246], [4.621, 2.222, 19.228], [4.668, 1.115, 22.981], [2.703, 3.584, 11.026], [8.026, 2.272, 19.315], [1.161, 7.43, 19.294], [2.916, -0.034, 23.406], [4.677, 6.206, 17.387], [7.998, 3.276, 17.551], [2.914, 9.032, 21.878], [6.42, 9.03, 21.876], [10.461, 4.295, 15.394], [4.667, 2.368, 21.4], [2.131, 0.795, 16.065], [6.419, 7.658, 23.346], [9.918, 7.657, 23.358], [8.178, 7.62, 21.395], [5.773, 10.154, 11.588], [2.915, 5.219, 23.407], [10.027, 6.287, 19.297], [4.667, -0.357, 21.591], [9.915, 3.777, 21.882], [8.167, 4.895, 21.587], [6.418, -0.034, 23.404], [4.637, 3.51, 17.623], [8.169, 7.326, 19.171], [4.667, 6.365, 22.978], [3.743, 2.186, 15.862], [1.159, 7.619, 21.395], [8.169, 2.37, 21.398], [9.853, 8.835, 19.845], [6.349, 6.275, 19.364], [4.878, 8.816, 17.696], [1.166, -0.354, 21.589], [2.914, 3.778, 21.885], [4.666, 4.892, 21.592], [1.255, 2.213, 19.338], [6.394, 3.581, 19.658], [6.419, 2.407, 23.353], [2.957, 1.121, 19.47], [8.169, -0.354, 21.586], [1.489, 5.941, 16.927], [9.87, 3.239, 19.651], [1.166, 2.368, 21.402], [2.913, 7.658, 23.346], [6.417, 5.217, 23.405], [8.169, 1.113, 22.98], [6.417, 3.779, 21.882], [5.29, 0.655, 13.328], [4.668, 7.618, 21.395], [4.133, 6.39, 14.559], [2.98, 4.045, 15.76], [6.546, -0.363, 18.043], [7.153, 0.5, 13.918], [7.458, 0.478, 16.482], [1.415, 3.408, 17.802], [8.169, 6.365, 22.978], [2.866, 6.292, 19.222], [9.913, 2.405, 23.356], [4.647, 7.856, 15.671], [6.418, 4.892, 17.66], [1.164, 6.366, 22.979], [3.019, 3.653, 19.733], [9.914, 5.214, 23.407], [9.917, 9.027, 21.88], [9.917, -0.038, 23.407], [1.165, 4.894, 21.591], [4.693, 7.425, 19.199], [3.265, 1.203, 13.97], [4.596, 0.987, 17.377], [2.989, 4.775, 17.848], [2.917, 2.408, 23.357], [1.166, 1.112, 22.984], [0.286, 7.965, 12.413], [0.649, 8.756, 17.85], [8.606, 0.416, 18.847], [2.902, 8.713, 19.752], [0.484, 0.564, 18.505], [8.19, 9.418, 15.106], [2.403, -0.433, 14.611], [6.569, 8.155, 15.463], [8.076, 6.031, 17.6], [0.644, 6.716, 14.186], [9.935, 4.681, 17.623], [6.547, 8.774, 19.667], [6.276, 1.056, 19.396], [4.358, 9.493, 14.21], [0.704, 9.649, 13.954], [7.536, 2.502, 15.32], [1.42, 5.289, 15.055], [5.381, 2.322, 14.774], [5.347, 4.781, 13.751], [4.828, 2.47, 12.37], [8.564, 8.84, 17.675], [2.706, -0.482, 17.895]]}, "notes_on_the_results": {"known_limit": "Where our DFT code holds a lanthanide's 4f shell in the core, it uses pslibrary's PAW files with an added f projector. That projector was set by agreement with VASP, so a repeat in VASP isn't wholly independent. "}, "run_times": ["melt and quench of 2 cells with the learned potential PET-MAD, 64 runs (166 atoms): 3,091 to 5,809 s each on 4 vCPUs (AMD EPYC, Intel Xeon).", "r²SCAN relaxation in our DFT code, 128 runs (166 atoms): 147 to 1,119 s each on 16 vCPUs (AMD EPYC, Intel Xeon).", "HSE06 single point in our DFT code, 4 runs (166 atoms): 480 to 665 s each on 16 vCPUs (AMD EPYC)."]}